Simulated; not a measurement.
{"series": "The ions of RuOₙBr, in the gas", "what_changes": "the number of O ligands, n", "about": "These values are gathered from the members' own records, and the series may have further members that aren't given here. A pair of members is compared in the methods that have both. The methods disagree on it if two put it in opposite orders, each by more than any stated margin, and it's otherwise too close to tell if one is within that margin. Signs are counted likewise. A percentage is null where the mean size is within the margin. Agreement between methods doesn't show that they're right.", "quantities": [{"quantity": "the vertical ionisation energy, in eV", "methods_and_checks": ["Single points in PySCF, in a triple-zeta basis with diffuse functions (quadruple zeta for CCSD(T)), on ωB97X-D3(BJ) structures, with a shared spin–orbit shift and, unless the value is vertical, zero-point energy. A member may never have been made. The check that follows covers only the members that are marked as within it. On 24 measured vertical ionisation energies of transition metals' compounds (d⁰ and d¹⁰ halides and oxides, metallocenes and two carbonyls), ωB97M-V is off by a mean of 0.22 eV (2.3%), which passes the limit of 5% that was set beforehand, as do its trends."], "members": [{"member": "RuBr", "note": "The spin–orbit shift, which is only rough for a transition metal's ions, is 0.17 eV for this value.", "ωB97M-V": 8.34, "PBE0-D3(BJ)": 8.16, "r²SCAN-D4": 8.04, "B2GP-PLYP-D3(BJ)": 8.2, "CCSD(T)": 8.13}, {"member": "RuOBr", "note": "The methods disagree on the spin of RuOBr: the doublet is lower in ωB97M-V, by up to 0.02 eV. The relaxed RuOBr is taken as the quartet in every method. In r²SCAN-D4, RuOBr⁺ at the neutral's structure slid away from the electronic state that it started in. Its own record has more doubts.", "ωB97M-V": 9.54, "PBE0-D3(BJ)": 9.48, "r²SCAN-D4": 9.26, "B2GP-PLYP-D3(BJ)": 9.18, "CCSD(T)": 9.34}, {"member": "RuO2Br", "ωB97M-V": 10.41, "PBE0-D3(BJ)": 10.19, "r²SCAN-D4": 9.95, "B2GP-PLYP-D3(BJ)": 9.99, "CCSD(T)": 10.15}], "agreement": {"margin": 0.05, "all methods": {"on_each_member's_sign": {"agree": 3, "disagree": 0}, "on_each_pair's_order": {"agree": 3, "disagree": 0}}, "PBE0-D3(BJ) against ωB97M-V": {"on_each_member's_sign": {"agree": 3, "disagree": 0}, "on_each_pair's_order": {"agree": 3, "disagree": 0}, "mean_difference": -0.153, "mean_absolute_difference_as_percent_of_the_mean_size": 1.6, "mean_absolute_difference_in_changes_between_members_as_percent_of_their_mean_size": 7.7}, "r²SCAN-D4 against ωB97M-V": {"on_each_member's_sign": {"agree": 3, "disagree": 0}, "on_each_pair's_order": {"agree": 3, "disagree": 0}, "mean_difference": -0.347, "mean_absolute_difference_as_percent_of_the_mean_size": 3.7, "mean_absolute_difference_in_changes_between_members_as_percent_of_their_mean_size": 8.7}, "B2GP-PLYP-D3(BJ) against ωB97M-V": {"on_each_member's_sign": {"agree": 3, "disagree": 0}, "on_each_pair's_order": {"agree": 3, "disagree": 0}, "mean_difference": -0.307, "mean_absolute_difference_as_percent_of_the_mean_size": 3.3, "mean_absolute_difference_in_changes_between_members_as_percent_of_their_mean_size": 13.5}, "CCSD(T) against ωB97M-V": {"on_each_member's_sign": {"agree": 3, "disagree": 0}, "on_each_pair's_order": {"agree": 3, "disagree": 0}, "mean_difference": -0.223, "mean_absolute_difference_as_percent_of_the_mean_size": 2.4, "mean_absolute_difference_in_changes_between_members_as_percent_of_their_mean_size": 2.9}}}, {"quantity": "the adiabatic ionisation energy, in eV", "methods_and_checks": ["Single points in PySCF, in a triple-zeta basis with diffuse functions (quadruple zeta for CCSD(T)), on ωB97X-D3(BJ) structures, with a shared spin–orbit shift and, unless the value is vertical, zero-point energy. A member may never have been made. Each ion has the lowest form that any start reached. Other isomers weren't searched for, and may lie lower. The check that follows covers only the members that are marked as within it. On 23 measured adiabatic ionisation energies of transition metals' compounds (small oxides, carbonyls, Cp compounds and three monofluorides), ωB97M-V is off by a mean of 0.22 eV (2.9%), which passes the limit of 5% that was set beforehand, as do its trends."], "members": [{"member": "RuBr", "note": "The spin–orbit shift, which is only rough for a transition metal's ions, is 0.17 eV for this value.", "ωB97M-V": 8.24, "PBE0-D3(BJ)": 8.06, "r²SCAN-D4": 7.95, "B2GP-PLYP-D3(BJ)": 8.09, "CCSD(T)": 8.05}, {"member": "RuOBr", "note": "The methods disagree on the spin of RuOBr: the doublet is lower in ωB97M-V, by up to 0.02 eV. The relaxed RuOBr is taken as the quartet in every method. The methods disagree on the spin of RuOBr⁺: the quintet is lower in r²SCAN-D4, by up to 0.07 eV. The relaxed RuOBr⁺ is taken as the singlet in every method.", "ωB97M-V": 8.99, "PBE0-D3(BJ)": 9.14, "r²SCAN-D4": 9.24, "B2GP-PLYP-D3(BJ)": 8.69, "CCSD(T)": 8.85}, {"member": "RuO2Br", "note": "In B2GP-PLYP-D3(BJ) the adiabatic ionisation energy is above the vertical one, by up to 0.10 eV in electronic energy, which a method's own lowest structures and states couldn't give. These are single points on ωB97X-D3(BJ)'s, so at least one of the two values is poor there. The singlet of RuO2Br⁺ lies too close to its triplet to be sure of its spin.", "ωB97M-V": 10.4, "PBE0-D3(BJ)": 10.18, "r²SCAN-D4": 9.98, "B2GP-PLYP-D3(BJ)": 10.09, "CCSD(T)": 10.24}], "agreement": {"margin": 0.05, "all methods": {"on_each_member's_sign": {"agree": 3, "disagree": 0}, "on_each_pair's_order": {"agree": 3, "disagree": 0}}, "PBE0-D3(BJ) against ωB97M-V": {"on_each_member's_sign": {"agree": 3, "disagree": 0}, "on_each_pair's_order": {"agree": 3, "disagree": 0}, "mean_difference": -0.0833, "mean_absolute_difference_as_percent_of_the_mean_size": 2.0, "mean_absolute_difference_in_changes_between_members_as_percent_of_their_mean_size": 17.1}, "r²SCAN-D4 against ωB97M-V": {"on_each_member's_sign": {"agree": 3, "disagree": 0}, "on_each_pair's_order": {"agree": 3, "disagree": 0}, "mean_difference": -0.153, "mean_absolute_difference_as_percent_of_the_mean_size": 3.5, "mean_absolute_difference_in_changes_between_members_as_percent_of_their_mean_size": 31.0}, "B2GP-PLYP-D3(BJ) against ωB97M-V": {"on_each_member's_sign": {"agree": 3, "disagree": 0}, "on_each_pair's_order": {"agree": 3, "disagree": 0}, "mean_difference": -0.253, "mean_absolute_difference_as_percent_of_the_mean_size": 2.8, "mean_absolute_difference_in_changes_between_members_as_percent_of_their_mean_size": 7.4}, "CCSD(T) against ωB97M-V": {"on_each_member's_sign": {"agree": 3, "disagree": 0}, "on_each_pair's_order": {"agree": 3, "disagree": 0}, "mean_difference": -0.163, "mean_absolute_difference_as_percent_of_the_mean_size": 1.8, "mean_absolute_difference_in_changes_between_members_as_percent_of_their_mean_size": 2.3}}}, {"quantity": "the adiabatic electron affinity, in eV", "methods_and_checks": ["Single points in PySCF, in a triple-zeta basis with diffuse functions (quadruple zeta for CCSD(T)), on ωB97X-D3(BJ) structures, with a shared spin–orbit shift and, unless the value is vertical, zero-point energy. A member may never have been made. Each ion has the lowest form that any start reached. Other isomers weren't searched for, and may lie lower. The check that follows covers only the members that are marked as within it. On 36 measured adiabatic electron affinities of transition metals' compounds (mostly oxides and carbonyls, with only two halides), ωB97M-V is off by a mean of 0.20 eV (9.8%), which passes the limit of 12% that was set beforehand, as do its trends."], "members": [{"member": "RuBr", "note": "The spin–orbit shift, which is only rough for a transition metal's ions, is 0.16 eV for this value.", "ωB97M-V": 1.27, "PBE0-D3(BJ)": 1.36, "r²SCAN-D4": 1.53, "B2GP-PLYP-D3(BJ)": 1.41, "CCSD(T)": 1.58}, {"member": "RuOBr", "note": "The methods disagree on the spin of RuOBr: the doublet is lower in ωB97M-V, by up to 0.02 eV. The relaxed RuOBr is taken as the quartet in every method.", "ωB97M-V": 2.58, "PBE0-D3(BJ)": 2.49, "r²SCAN-D4": 2.39, "B2GP-PLYP-D3(BJ)": 2.42, "CCSD(T)": 2.55}, {"member": "RuO2Br", "ωB97M-V": 3.52, "PBE0-D3(BJ)": 3.27, "r²SCAN-D4": 3.01, "B2GP-PLYP-D3(BJ)": 3.15, "CCSD(T)": 3.35}], "agreement": {"margin": 0.05, "all methods": {"on_each_member's_sign": {"agree": 3, "disagree": 0}, "on_each_pair's_order": {"agree": 3, "disagree": 0}}, "PBE0-D3(BJ) against ωB97M-V": {"on_each_member's_sign": {"agree": 3, "disagree": 0}, "on_each_pair's_order": {"agree": 3, "disagree": 0}, "mean_difference": -0.0833, "mean_absolute_difference_as_percent_of_the_mean_size": 5.8, "mean_absolute_difference_in_changes_between_members_as_percent_of_their_mean_size": 15.1}, "r²SCAN-D4 against ωB97M-V": {"on_each_member's_sign": {"agree": 3, "disagree": 0}, "on_each_pair's_order": {"agree": 3, "disagree": 0}, "mean_difference": -0.147, "mean_absolute_difference_as_percent_of_the_mean_size": 13.0, "mean_absolute_difference_in_changes_between_members_as_percent_of_their_mean_size": 34.2}, "B2GP-PLYP-D3(BJ) against ωB97M-V": {"on_each_member's_sign": {"agree": 3, "disagree": 0}, "on_each_pair's_order": {"agree": 3, "disagree": 0}, "mean_difference": -0.13, "mean_absolute_difference_as_percent_of_the_mean_size": 9.1, "mean_absolute_difference_in_changes_between_members_as_percent_of_their_mean_size": 22.7}, "CCSD(T) against ωB97M-V": {"on_each_member's_sign": {"agree": 3, "disagree": 0}, "on_each_pair's_order": {"agree": 3, "disagree": 0}, "mean_difference": 0.0367, "mean_absolute_difference_as_percent_of_the_mean_size": 6.9, "mean_absolute_difference_in_changes_between_members_as_percent_of_their_mean_size": 21.3}}}, {"quantity": "the peak of the total cross section for ionisation by electrons, in Å²", "methods_and_checks": ["The binary-encounter-Bethe (BEB) model, on PySCF's Hartree–Fock orbitals with its threshold moved to DFT's ionisation energy, or on G₀W₀'s levels from ωB97X-D3(BJ). Both have core potentials beyond Ne. On 1 measured peak cross section of a transition metal's compound, BEB on Hartree–Fock's levels is off by 0.30 Å² (2.0%), but that is too few to judge."], "members": [{"member": "RuBr", "BEB on Hartree–Fock's levels": 10.6, "BEB on G₀W₀'s levels": 11.9}, {"member": "RuOBr", "note": "The methods disagree on the spin of RuOBr: the doublet is lower in ωB97M-V, by up to 0.02 eV. The relaxed RuOBr is taken as the quartet in every method.", "BEB on Hartree–Fock's levels": 9.85, "BEB on G₀W₀'s levels": 11.4}, {"member": "RuO2Br", "note": "Hartree–Fock settled in another electronic state than DFT's, so the sum on its levels is rougher than usual.", "BEB on Hartree–Fock's levels": 10.1, "BEB on G₀W₀'s levels": 11.6}], "agreement": {"BEB on G₀W₀'s levels against BEB on Hartree–Fock's levels": {"on_each_member's_sign": {"agree": 3, "disagree": 0}, "on_each_pair's_order": {"agree": 3, "disagree": 0}, "mean_difference": 1.45, "mean_absolute_difference_as_percent_of_the_mean_size": 14.2, "mean_absolute_difference_in_changes_between_members_as_percent_of_their_mean_size": 33.3}}}, {"quantity": "the mean static electronic polarisability, in Å³", "methods_and_checks": ["ωB97M-V without its VV10 term, in PySCF, with all electrons in x2c-TZVPPall and diffuse functions. The polarisability is the electronic part alone, from the dipole in small static fields. The check that follows covers only the members that are marked as within it. On 16 measured polarisabilities (of hydrides, halides, three metallocenes and OsO4), ωB97M-V is off by a mean of 0.31 Å³ (3.6%), which passes the limit of 6% that was set beforehand, as do its trends."], "members": [{"member": "RuBr", "ωB97M-V": 9.33}, {"member": "RuOBr", "note": "The methods disagree on the spin of RuOBr: the doublet is lower in ωB97M-V, by up to 0.02 eV. The relaxed RuOBr is taken as the quartet in every method.", "ωB97M-V": 9.53}, {"member": "RuO2Br", "ωB97M-V": 9.66}]}]}